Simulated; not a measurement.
{"formula": "Sc3Co4Al", "space_group": "Pmmm", "property": "plasma frequency and Fermi velocity", "method": {"name": "r²SCAN", "program": "The DFT code and BoltzTraP2 26.3.1", "known_error": "In our tests on 28 metals, its plasma frequencies missed the measured ones by 13% in the median and were mostly too high, most of all in the magnets Fe and FeSn, at 1.7 and 2.6 times the measured."}, "notes": ["BoltzTraP2 interpolated the bands from 162 irreducible k-points. The sums over the Fermi surface are at 300 K, without spin–orbit coupling. The plasma frequency is Drude's, unscreened. All electrons are taken to have one mean free path λ, which isn't calculated. Correlations that make electrons heavier are left out.", "These are the figures of the magnetic order that is given, and can change much with that order.", "The remaining notes are on the crystal's structure and ground state.", "r²SCAN puts the magnetic metals Cr, Fe and Co too low in energy beside many of their compounds, so one that has been made can seem unstable, most of all where that element is among its competing phases.", "r²SCAN can give a metal moments that are too large, or that the real one lacks, and can choose the wrong order."], "caution": "The crystal's structure or ground state is in some doubt; see the notes after the results.", "values": {"plasma_frequency_eV": 2.48, "rms_fermi_velocity_1e5_m_per_s": 3.4, "resistivity_times_mean_free_path_1e-16_ohm_m2": 28.9, "lowest_plasma_frequency_eV": 2.3, "highest_plasma_frequency_eV": 2.81, "resistivity_times_mean_free_path_along_best_axis_1e-16_ohm_m2": 21.7, "resistivity_times_mean_free_path_along_worst_axis_1e-16_ohm_m2": 35.7}, "structure": {"cell": {"a": 3.028, "b": 4.347, "c": 8.746}, "sites": [["Sc", "1a", 0, 0, 0], ["Sc", "2r", 0, 0.5, 0.2582], ["Co", "1f", 0.5, 0.5, 0], ["Co", "1h", 0.5, 0.5, 0.5], ["Co", "2s", 0.5, 0, 0.2646], ["Al", "1c", 0, 0, 0.5]], "relaxed_in": "r²SCAN", "starting_structure": "a calculated one from the Alexandria database"}, "ground_state": {"method": "r²SCAN", "program": "dft", "energy_above_hull_meV_per_atom": 49, "magnetic_order": "antiferromagnetic"}, "notes_on_the_results": {"notes": ["The plasma frequency is 2.81 eV along a, 2.30 along b and 2.30 along c, with a root mean square of 2.48. On their own k-mesh, these sums have 0.29 states per eV and atom at the Fermi level.", "The resistivity times λ is 21.7 × 10⁻¹⁶ Ω m² along a, 33.8 along c and 35.7 along b, with a harmonic mean of 28.9.", "The remaining notes are on the crystal's structure and ground state.", "Against the structure on which the magnetic orders were first compared, the lowest one's relaxation strains the crystal by up to 2.9%."]}, "run_times": {"this_property": ["r²SCAN single point with band energies, 3 runs (16 atoms, 400 k-points, spin-polarised): from 41 s (bands at 69 k-points) to 60 s (bands at 320 k-points) on 16 vCPUs (AMD EPYC), summing to 2.5 min.", "BoltzTraP2, band interpolation and Boltzmann transport, 2 runs (16 atoms): 3 s (12 bands, 69 irreducible k-points) and 3 s (14 bands, 162 irreducible k-points) on 4 vCPUs (AMD EPYC).", "Together these used 40 vCPU-minutes."]}}